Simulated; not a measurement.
{"formula": "V2AlC", "space_group": "P6_3/mmc", "property": "relaxed structure and formation energy", "method": {"name": "r²SCAN", "program": "dft", "known_error": "On alloys and other crystals with few anions or none in our tests, it missed measured formation enthalpies by 0.05 eV per atom and volumes by 1.5% on average."}, "notes": ["A learned potential took the relaxation's first steps, and DFT finished it. No distortion of lower symmetry was looked for, except any that an order of spins or orbitals brings, so the crystal may be unstable against one.", "The hull is built from a list of measured and predicted phases of these elements, in the same method. Most of those were relaxed by a learned potential and then loosely by DFT, which in a few left the potential's cell as it was.", "In our tests the cohesive energies of 22 transition metals missed by 0.4 eV per atom on average, and a compound carries its elements' errors in proportion.", "The states at the Fermi level are averaged over about 0.1 eV.", "The formation energy is relative to bcc V, fcc Al and graphite.", "Our list of phases has no other structure of this formula, so none was compared."], "structure": {"cell": {"a": 2.885, "c": 13.117}, "sites": [["V", "4f", "1/3", "2/3", 0.5856], ["Al", "2c", "1/3", "2/3", 0.25], ["C", "2a", 0, 0, 0]], "relaxed_in": "r²SCAN", "before_relaxation": {"source": "a calculated one from the Materials Project", "space_group": "P6_3/mmc", "cell": {"a": 2.888, "c": 13.105}, "sites": [["V", "4f", "1/3", "2/3", 0.5864], ["Al", "2c", "1/3", "2/3", 0.25], ["C", "2a", 0, 0, 0]]}}, "values": {"formation_energy_eV_per_atom": -0.59, "energy_above_hull_meV_per_atom": 0, "cohesive_energy_eV_per_atom": 5.73, "band_gap_eV": 0.0, "states_at_fermi_level_per_eV_per_atom": 0.59, "unenhanced_sommerfeld_coefficient_mJ_per_K2_per_mol_of_atoms": 1.39, "density_g_per_cm3": 4.95, "volume_Å3_per_atom": 11.82, "magnetic_order": "none", "dimensions_of_bonding": 3, "is_polar": false, "nearest_neighbours_Å": {"V–C": 2.01, "V–Al": 2.72}, "neighbours": {"V": "3 C at 2.01 Å, 3 Al at 2.72 Å and 9 V (3 at 2.80 and 6 at 2.89 Å)", "Al": "6 V at 2.72 Å and 6 Al at 2.89 Å [anticuboctahedron]", "C": "6 V at 2.01 Å [CV₆ octahedron]"}, "lowest_mixture_of_other_formulas": [{"formula": "V12Al3C8", "space_group": "P6_3/mcm", "share_of_atoms": 0.5, "formation_energy_eV_per_atom": -0.636, "structure_is_from": "the Materials Project"}, {"formula": "V3Al2C", "space_group": "P4_132", "share_of_atoms": 0.457, "formation_energy_eV_per_atom": -0.471, "structure_is_by_analogy": true}, {"formula": "VAl3", "space_group": "I4/mmm", "share_of_atoms": 0.043, "formation_energy_eV_per_atom": -0.336, "structure_is_from": "the Materials Project"}], "energy_above_that_mixture_meV_per_atom": -43}, "measured": ["The measured enthalpy of formation is −0.488 ± 0.037 eV per atom, at 298 K, from a reaction's equilibrium temperature, taken here to be of the form with space group P6_3/mmc (Agne and Barsoum, Journal of Alloys and Compounds, 2016).", "The measured bulk modulus is 201 GPa, by compression in a diamond-anvil cell (Manoun et al., Physical Review B, 2006).", "The measured isotropic shear modulus is 116 GPa, by ultrasonic pulse echo, on a polycrystal (Hettinger et al., Physical Review B, 2005).", "The measured transverse speed of sound is 4.91 km/s, by ultrasonic pulse echo, on a polycrystal (Hettinger et al., Physical Review B, 2005).", "The measured Debye temperature is 696 K, from the speeds of sound, on a polycrystal (Hettinger et al., Physical Review B, 2005).", "The measured resistivity is 25 μΩ cm, at 300 K, on a polycrystal (quoted by Champagne et al., Journal of Physical Chemistry C, 2020).", "A measured enthalpy of formation is usually for about 298 K, and from the elements in their standard states. It includes zero-point motion and the heat that the compound and its elements take up from 0 K, which a calculated formation energy leaves out.", "Measured: Sommerfeld coefficient 2.27 mJ/(K²·mol of atoms) (MAX phase, low-temperature heat capacity).", "Measured: band gap 0 eV (MAX phase, a metal, no gap).", "Measured: density 4.87 g/cm³ (theoretical density from lattice parameters).", "Measured: density 4.87 g/cm³ (MAX phase, single crystal, theoretical density from lattice constants).", "Measured: formation enthalpy -188 kJ/mol (give or take 0.037, at 298 K, from a reaction's equilibrium temperature).", "Measured: formation enthalpy -188.3 kJ/mol, or -0.4879 eV/atom (298 K, from measured equilibrium temperature).", "Measured: formation enthalpy -188.3 kJ/mol (298 K, from measured equilibrium temperature)."], "notes_on_the_results": {"notes": ["The relaxed crystal is itself among the listed phases, one from the Materials Project, and the Materials Project or the COD lists a sample in its space group.", "No lower state came from starting with parallel or opposed spins."]}, "run_times": {"relaxation_and_ground_state": ["r²SCAN single point, 9 runs (8 atoms): from 4 s (432 k-points, light settings) to 68 s (432 k-points, spin-polarised, light settings) on 4 vCPUs (Intel Xeon), summing to 4.9 min.", "r²SCAN single point, 2 runs (16 atoms, 216 k-points, spin-polarised, light settings): 18 to 19 s each on 16 vCPUs (AMD EPYC).", "r²SCAN relaxation (8 atoms, 507 k-points, 5 steps): 26 s on 4 vCPUs (Intel Xeon).", "r²SCAN relaxation (8 atoms, 1,156 k-points, 4 steps): 19 s on 16 vCPUs (AMD EPYC).", "r²SCAN single point with band energies (8 atoms, 588 k-points, bands at 192 k-points): 12 s on 4 vCPUs (Intel Xeon).", "Together these used 37 vCPU-minutes."]}}